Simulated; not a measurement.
{"formula": "LaPd4Ga2", "space_group": "P4_2/mnm", "property": "orbital make-up of the electronic states", "method": {"name": "r²SCAN, with Löwdin's projections of the states", "program": "our DFT code", "known_error": "In our tests on 61 crystals, our DFT code and VASP agreed within 0.05 eV on a centre and 1 point on a share nine times in ten, but another choice of orbitals often changes a share by 10 to 60% of itself, and typically moves a centre by 0.1 eV, or by 0.3 for an early metal's d and 0.7 for a metal's p."}, "notes": ["Our DFT code projects the states on free atoms' orbitals, made orthogonal by Löwdin's method, and our own script averages over energy, so counts and shares are approximate.", "A shell's centre is the mean energy of the middle 80% of its filled states, over all its element's atoms, and its marks are the means around their 10% and 90% points. Its count includes its share of the bonds, so a formally empty shell has one too.", "Energies are from the Fermi level, and states are counted down to −12 eV, or −17 for La 5d, Ga 4s and Ga 4p. A shell may have gaps between its marks, so its centre is a mean and needn't be a level. Weight in a distant band can pull a mark far out, and the centre too.", "Densities of states are of both spins, and are converged to about 5%, except beside narrow peaks and in dips. Those at the Fermi level are averaged over about 0.1 eV, so beside a steep edge they take in its tail.", "The rest of the states lies in shells that aren't named, such as most elements' outer s, or in no orbital, as between the atoms. Most metals' empty p shells aren't projected on, so their neighbours' counts and shares take in part of that weight.", "The d shell of La is wide enough to take in part of the neighbours' states, so its weight in the filled states and at the Fermi level can be too high.", "The f shell of La is empty in the free atom, so its count is mixed in from other states, and its weight in the filled states and at the Fermi level depends much on the projection."], "values": {"filled_shells": {"La 5d": {"electrons_per_atom": 2.1, "centre_eV": -2.81, "lower_mark_eV": -6.9, "upper_mark_eV": -0.4}, "La 4f": {"electrons_per_atom": 0.2, "centre_eV": -2.03, "lower_mark_eV": -4.8, "upper_mark_eV": -0.2}, "Pd 4d": {"electrons_per_atom": 9.3, "centre_eV": -3.1, "lower_mark_eV": -4.6, "upper_mark_eV": -1.6}, "Ga 4s": {"electrons_per_atom": 1.2, "centre_eV": -6.8, "lower_mark_eV": -8.1, "upper_mark_eV": -1.7}, "Ga 4p": {"electrons_per_atom": 2.0, "centre_eV": -3.11, "lower_mark_eV": -5.1, "upper_mark_eV": -0.5}}, "states_at_the_fermi_level_per_eV_per_atom": 0.4, "mean_states_per_eV_per_atom_in_ranges_from_the_fermi_level": {"−1.5 to 0 eV": 0.48, "−0.3 to 0 eV": 0.4, "0 to 0.3 eV": 0.51, "0 to 1.5 eV": 0.54}, "shares_at_the_fermi_level_percent": {"Ga 4p": 34, "Pd 4d": 29, "La 5d": 20, "Ga 4s": 3, "La 4f": 3, "the rest": 11}, "states_at_the_fermi_level_per_eV_per_atom_of_its_element": {"La 5d": 0.55, "La 4f": 0.089, "Pd 4d": 0.2, "Ga 4s": 0.047, "Ga 4p": 0.48}}, "structure": {"cell": {"a": 7.902, "c": 3.975}, "sites": [["La", "2a", 0, 0, 0], ["Pd", "8i", 0.1666, 0.5812, 0], ["Ga", "4f", 0.277, 0.277, 0]], "relaxed_in": "r²SCAN", "starting_structure": "a calculated one from the Alexandria database"}, "ground_state": {"method": "r²SCAN", "program": "our DFT code", "energy_above_hull_meV_per_atom": 51, "magnetic_order": "none"}, "notes_on_the_results": {"notes": ["Within 1.5 eV of the Fermi level the density of states, per eV and atom and averaged over about 0.1 eV, is highest (0.92) at the lower end of that range. Within 1.5 eV of the Fermi level it is lowest (0.39) at −0.10 eV."]}, "run_times": {"this_property": ["Our DFT code, r²SCAN single point with density of states (14 atoms, 225 k-points, 1,377-point k-mesh for the density of states): 22 s on 16 vCPUs (AMD EPYC)."]}}